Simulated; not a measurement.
{"formula": "La2RuZn3", "space_group": "R-3m", "property": "plasma frequency and Fermi velocity", "method": {"name": "r²SCAN", "program": "The DFT code and BoltzTraP2 26.3.1", "known_error": "In our tests on 28 metals, its plasma frequencies missed the measured ones by 13% in the median and were mostly too high, most of all in the magnets Fe and FeSn, at 1.7 and 2.6 times the measured."}, "notes": ["BoltzTraP2 interpolated the bands from 489 irreducible k-points. The sums over the Fermi surface are at 300 K, without spin–orbit coupling. The plasma frequency is Drude's, unscreened. All electrons are taken to have one mean free path λ, which isn't calculated. Correlations that make electrons heavier are left out."], "values": {"plasma_frequency_eV": 4.16, "rms_fermi_velocity_1e5_m_per_s": 4.0, "resistivity_times_mean_free_path_1e-16_ohm_m2": 12.4, "lowest_plasma_frequency_eV": 3.54, "highest_plasma_frequency_eV": 4.44, "resistivity_times_mean_free_path_along_best_axis_1e-16_ohm_m2": 11.4, "resistivity_times_mean_free_path_along_worst_axis_1e-16_ohm_m2": 15.0}, "structure": {"cell": {"a": 5.417, "c": 14.03}, "sites": [["La", "6c", 0, 0, 0.3696], ["Ru", "3a", 0, 0, 0], ["Zn", "9d", 0.5, 0, 0.5]], "relaxed_in": "r²SCAN", "starting_structure": "a calculated one from the Alexandria database"}, "ground_state": {"method": "r²SCAN", "program": "dft", "energy_above_hull_meV_per_atom": 95, "magnetic_order": "none"}, "notes_on_the_results": {"notes": ["The plasma frequency is 4.44 eV in the ab plane and 3.54 along c, with a root mean square of 4.16. On their own k-mesh, these sums have 0.82 states per eV and atom at the Fermi level.", "The resistivity times λ is 11.4 × 10⁻¹⁶ Ω m² in the ab plane and 15.0 along c, with a harmonic mean of 12.4."]}, "run_times": {"this_property": ["r²SCAN single point with band energies, 2 runs (6 atoms, 432 k-points): 10 s (bands at 85 k-points) and 15 s (bands at 189 k-points) on 4 vCPUs (Intel Xeon).", "r²SCAN single point with band energies, 3 runs (6 atoms, 432 k-points): from 4 s (bands at 320 k-points) to 16 s (bands at 489 k-points) on 16 vCPUs, summing to 31 s.", "BoltzTraP2, band interpolation and Boltzmann transport, 3 runs (6 atoms, 4 bands): from 4 s (85 irreducible k-points) to 5 s (489 irreducible k-points) on 4 vCPUs (Intel Xeon), summing to 13 s.", "Together these used 11 vCPU-minutes."]}}